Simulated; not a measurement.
{"formula": "Hf6ON", "space_group": "R-3", "property": "electric field gradients and quadrupole couplings", "method": {"name": "r²SCAN", "program": "dft", "known_error": "In our tests on 74 crystals, 83 quadrupole couplings of various elements lay typically 10% from the measured ones, and within 25% four times in five, though small ones can be far off."}, "notes": ["The gradients are for atoms at rest. Vzz is the tensor's principal value of largest size. A coupling is the size of eQVzz/h, for the isotope's tabulated quadrupole moment Q (Stone, IAEA, INDC(NDS)-0833, 2021).", "Spin–orbit coupling is left out, which can move the gradients at and beside Hf. In our tests it moved some heavy elements' by next to nothing, and Bi's in Bi₂Se₃ by over half."], "caution": "Some of these results are doubtful; see the notes after them.", "values": {"sites": {"Hf": {"Vzz_1e21_V_per_m2": -14.7, "asymmetry": 0.45, "isotope": "177Hf", "quadrupole_coupling_size_MHz": 1199, "highest_NQR_line_MHz": 252}, "O": {"Vzz_1e21_V_per_m2": -0.12, "asymmetry": 0.0, "isotope": "17O", "quadrupole_coupling_size_MHz": 0.073, "highest_NQR_line_MHz": 0.022}, "N": {"Vzz_1e21_V_per_m2": -0.28, "asymmetry": 0.0, "Vzz_axis": "along c", "isotope": "14N", "quadrupole_coupling_size_MHz": 0.139, "highest_NQR_line_MHz": 0.104}}}, "structure": {"cell": {"a": 5.56, "c": 15.46}, "sites": [["Hf", "18f", 0.0039, 0.344, 0.2496], ["O", "3a", 0, 0, 0], ["N", "3b", 0, 0, 0.5]], "relaxed_in": "r²SCAN", "starting_structure": "a calculated one from the Open Quantum Materials Database"}, "ground_state": {"method": "r²SCAN", "program": "dft", "energy_above_hull_meV_per_atom": 4, "magnetic_order": "none"}, "notes_on_the_results": {"notes": ["By Löwdin's projections, N's p orbital along the axis of Vzz holds 1.41 electrons, and the two across it 1.39 each on average. These counts move charge from anions to cations, so they compare only between sites with like neighbours, and to about 0.03 electron. In our tests an imbalance of under 0.2 electron followed the gradient poorly.", "At Hf and O, a coarser mesh of k-points may change the gradient by up to a quarter, or by 0.04 × 10²¹ V/m² where it is small."]}, "run_times": {"this_property": ["r²SCAN single point with electric field gradients, 2 runs (8 atoms): 15 s (12×12×12 k-mesh) and 24 s (15×15×15 k-mesh) on 16 vCPUs (AMD EPYC).", "r²SCAN single point (8 atoms, 9×9×9 k-mesh): 37 s on 4 vCPUs (AMD EPYC).", "Together these used 13 vCPU-minutes."]}}